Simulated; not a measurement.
{"formula": "Ta4Ru", "space_group": "I4/m", "property": "Mössbauer parameters", "of": {"nucleus": "99Ru"}, "method": {"name": "r²SCAN", "program": "dft", "known_error": "In our tests its isomer shifts missed 11 measured ones by 0.06 mm/s on average, of a range of 1.9."}, "notes": ["The parameters are for atoms at rest. Velocities are for the γ ray of 89.4 keV. The coupling is eQVzz, for the excited level's tabulated quadrupole moment Q of +231 mb (Stone, IAEA, INDC(NDS)-0833, 2021).", "The isomer shift is against Ru metal, from the density at the nucleus by a straight line that is fitted to the measured shifts of 11 sites. Four of those are complex ions, which we calculated in salts of our own choice. We haven't compared this nucleus's calculated couplings with measured ones.", "Spin–orbit coupling is left out, which can move the gradients at and beside Ta. In our tests it moved some heavy elements' by next to nothing, and Bi's in Bi₂Se₃ by over half."], "values": {"sites": {"Ru": {"isomer_shift_mm_per_s": 0.0, "quadrupole_coupling_mm_per_s": 0.44, "Vzz_1e21_V_per_m2": 5.69, "asymmetry": 0, "Vzz_axis": "along c"}}}, "structure": {"cell": {"a": 7.291, "c": 3.2}, "sites": [["Ta", "8h", 0.2057, 0.4042, 0], ["Ru", "2a", 0, 0, 0]], "relaxed_in": "r²SCAN", "starting_structure": "a calculated one from the Alexandria database"}, "ground_state": {"method": "r²SCAN", "program": "dft", "energy_above_hull_meV_per_atom": 8, "magnetic_order": "none"}, "notes_on_the_results": {"notes": ["By Löwdin's projections, Ru's d orbitals hold 7.28 electrons, and dxy + dx²−y² − (dxz + dyz)/2 − dz² is −0.01, with z along the axis of Vzz. These counts move charge from anions to cations, so they compare only between sites with like neighbours, and to about 0.03 electron. A positive imbalance makes Vzz more positive, but uneven p orbitals, which aren't counted, often outweigh it."]}, "run_times": {"this_property": ["r²SCAN single point with electric field gradients (5 atoms, 5,184 k-points): 12 s on 16 vCPUs (AMD EPYC).", "r²SCAN single point with electric field gradients (5 atoms, 2,187 k-points): 17 s on 4 vCPUs (AMD EPYC).", "r²SCAN single point (5 atoms, 1,029 k-points): 12 s on 4 vCPUs (AMD EPYC).", "Together these used 5.1 vCPU-minutes."]}}